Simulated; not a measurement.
{"formula": "SrAg6In6", "space_group": "Immm", "property": "optical response and colour of a metal", "method": {"name": "r²SCAN", "program": "dft", "known_error": "In our tests on 21 metals, its reflectance near 633 nm missed the measured one by 4 percentage points in the median, but by 19 to 28 in copper, TiN and AuAl₂, and in an earlier test by 38 in VN."}, "notes": ["The spectrum is that of independent particles, without local fields or spin–orbit coupling. The free electrons' damping isn't calculated, but taken as 0.1 eV. The transitions between bands are smeared by 0.1 eV, and their lifetimes, which would smooth peaks and dips, are left out.", "A reflectance is a flat surface's at normal incidence, and the colour is that of its mirror reflection in daylight. They and ε are means over polarisations. The film is free-standing and has that mean ε, and the sunlight is AM1.5G. The sphere is far smaller than the wavelength, and a value for a range is a mean over photon energy.", "r²SCAN puts the filled d bands of Ag too high, so any transitions from them begin too low, in a true metal by some tenths of an eV.", "The lowest plasmon is taken as the first energy at which ε₁ rises through zero with an ε₂ under 2, or under 5 if that zero is sharp. The strongest peak of energy loss can lie far higher. Over 8 eV ε₁ often grazes zero, so the plasmon can be many eV wide, and another zero could have counted. Its energy hasn't been tested against measurement."], "values": {"unscreened_plasma_energy_of_free_electrons_eV": 4.92, "least_unscreened_plasma_energy_over_polarisations_eV": 4.43, "polarisation_of_plasmon_and_onset": "along a", "lowest_plasmon_eV": 9.77, "interband_onset_eV": null, "reflectance_percent": {"450 nm": 70, "550 nm": 74, "633 nm": 75, "650 nm": 75}, "permittivity_at_633_nm": {"ε1": -20, "ε2": 23}, "interband_ε2": {"0.5 eV": 80, "0.75 eV": 71, "1 eV": 64, "1.25 eV": 46, "1.5 eV": 37, "2 eV": 21, "3 eV": 9.2, "5 eV": 3.1}, "plasmonic_quality_−ε1/ε2_at_633_nm": 0.88, "colour_CIELAB": {"L*": 89, "a*": 0, "b*": 3, "C*": 3}, "sunlight_absorbed_by_an_opaque_piece_percent": 26, "daylight_through_a_10_nm_film_percent": 20, "width_of_hyperbolic_range_eV": 0.0, "absorption_of_a_small_sphere_in_water_um2_per_um3": {"400 to 700 nm": 13, "700 to 1350 nm": 2.8}, "mean_interband_ε2_from_800_to_2500_nm": 59}, "structure": {"cell": {"a": 5.779, "b": 9.762, "c": 9.898}, "sites": [["Sr", "2a", 0, 0, 0], ["Ag", "4h", 0, 0.2699, 0.5], ["Ag", "8k", 0.25, 0.25, 0.25], ["In", "4g", 0, 0.3478, 0], ["In", "4i", 0, 0, 0.3485], ["In", "4j", 0.5, 0, 0.1961]], "relaxed_in": "r²SCAN", "starting_structure": "a calculated one from the Alexandria database"}, "ground_state": {"method": "r²SCAN", "program": "dft", "energy_above_hull_meV_per_atom": 0, "magnetic_order": "none"}, "notes_on_the_results": {"notes": ["The free electrons' plasma energy is 4.92 eV (5.5 along a, 4.8 along b and 4.4 along c). The plasmon is given for light polarised along a, where the crystal conducts best. With the transitions between bands, the lowest plasmon lies at 9.77 eV, where that polarisation's ε₁ rises through zero and ε₂, with the free electrons' part, is 1.1.", "For light polarised along a, the ε₂ of the transitions between bands is already over 1 at 0.3 eV, the lowest energy that is looked at, so no onset is given. A clear window, in which it stays under 1 just above the plasmon, is looked for only where the plasmon lies under 5 eV.", "At 633 nm, depending on the polarisation, it reflects 78% along a, 72% along b and 75% along c, a contrast of 6 points.", "The absorption of a small sphere of it in water has no strong, clear peak between 0.5 and 5 eV, but rises to 171 μm² per μm³ by 5 eV. The sphere's plasmon needs ε₁ near −3.5 and a small ε₂."]}, "run_times": {"this_property": ["r²SCAN single point with independent-particle optics (13 atoms, 256 k-points, 128-point k-mesh for the optics, 189 bands, k·p interpolation between the k-points): 2.8 min on 4 vCPUs (AMD EPYC)."]}}